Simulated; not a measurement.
{"formula": "Ag3In2Sn2", "space_group": "C2/m", "property": "plasma frequency and Fermi velocity", "method": {"name": "r²SCAN", "program": "The DFT code and BoltzTraP2 26.3.1", "known_error": "In our tests on 28 metals, its plasma frequencies missed the measured ones by 13% in the median and were mostly too high, most of all in the magnets Fe and FeSn, at 1.7 and 2.6 times the measured."}, "notes": ["BoltzTraP2 interpolated the bands from 951 irreducible k-points. The sums over the Fermi surface are at 300 K, without spin–orbit coupling. The plasma frequency is Drude's, unscreened. All electrons are taken to have one mean free path λ, which isn't calculated. Correlations that make electrons heavier are left out.", "The remaining notes are on the crystal's structure and ground state.", "r²SCAN puts grey tin, the reference for Sn, about 0.1 eV per atom too far below white tin, the metal (against the real difference in Mehl et al., arXiv:2010.07168). So a metal's formation energy can be about 0.1 eV too high for each Sn atom, as our fit to measured intermetallics also finds, with a wide scatter. That changes its energy above the hull only where elemental Sn is a competing phase."], "structure": {"cell": {"a": 13.757, "b": 4.784, "c": 5.229, "beta": 109.19}, "sites": [["Ag", "2a", 0, 0, 0], ["Ag", "4i", 0.2649, 0, 0.3566], ["In", "4i", 0.1135, 0, 0.6239], ["Sn", "4i", 0.3738, 0, 0.9582]], "relaxed_in": "r²SCAN", "starting_structure": "a calculated one from the Alexandria database"}, "values": {"plasma_frequency_eV": 5.6, "rms_fermi_velocity_1e5_m_per_s": 9.31, "resistivity_times_mean_free_path_1e-16_ohm_m2": 16.0, "lowest_plasma_frequency_eV": 5.3, "highest_plasma_frequency_eV": 5.88, "resistivity_times_mean_free_path_along_best_axis_1e-16_ohm_m2": 14.4, "resistivity_times_mean_free_path_along_worst_axis_1e-16_ohm_m2": 17.7}, "ground_state": {"method": "r²SCAN", "program": "dft", "energy_above_hull_meV_per_atom": 107, "magnetic_order": "none"}, "notes_on_the_results": {"notes": ["The plasma frequency is 5.88 eV at 13° from the normal to the bc plane, 5.61 along b and 5.30 at 13° from c, with a root mean square of 5.60. On their own k-mesh, these sums have 0.32 states per eV and atom at the Fermi level.", "The resistivity times λ is 14.4 × 10⁻¹⁶ Ω m² at 18° from the normal to the bc plane, 16.1 along b and 17.7 at 18° from c, with a harmonic mean of 16.0."]}, "run_times": {"this_property": ["r²SCAN single point with band energies, 5 runs (7 atoms, 288 k-points): from 7 s (bands at 414 k-points) to 16 s (bands at 320 k-points) on 16 vCPUs (AMD EPYC), summing to 56 s.", "BoltzTraP2, band interpolation and Boltzmann transport, 3 runs (7 atoms, 4 bands): from 9 s (138 irreducible k-points) to 11 s (951 irreducible k-points) on 4 vCPUs (AMD EPYC), summing to 30 s.", "Together these used 17 vCPU-minutes."]}}